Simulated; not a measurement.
{"formula": "TaN", "space_group": "P-62m", "property": "lattice thermal conductivity", "of": {"temperature_K": 300}, "method": {"name": "the phonons' Boltzmann equation with three-phonon, four-phonon and isotope scattering but none by electrons, and wave-like tunnelling between branches, on forces from r²SCAN", "program": "The DFT code, phono3py 4.13 and FourPhonon 1.3, with our own scripts for the force constants", "known_error": "In our test on six metals, against the lattice's part in published calculations that have the electrons' scattering, three came within 15% and three were about 2 to 4 times too high, and four carbides and nitrides that we checked for their high values were 4 to 9 times too high."}, "notes": ["The conductivity is a mean over directions, for the perfect lattice as it is at 0 K, whether or not that survives to this temperature.", "The force constants were fitted to the forces in 124 randomly displaced supercells, without the long-range forces of Born charges, which need a gap.", "In r²SCAN the crystal has no gap, or one of under 0.1 eV. Heat that electrons carry, which is most of a good metal's, is left out, and so is their scattering of phonons. In our test, InAs, InSb and black phosphorus, whose calculated gaps are under 0.1 eV, came within 13% of their measured conductivities. Cu, TiC and θ-TaN came within 15% of the lattice's part in published calculations that have that scattering, but W was 4 times as high. Al was about 2 to 3.5 times as high as published even without it.", "The strongest bonds set the cubic forces' share, which says little of a loosely held atom.", "The carriers' medians are weighted by the heat that each mode carries, and that of the free path needn't be the product of the other two. These medians follow whichever modes still carry the heat, so more scattering can raise them.", "The carriers' speed along a direction is only its part that way, and the figures that name no direction are of the mean.", "Branches are counted from the lowest at each wavevector.", "The phonons' mesh has 2,057 wavevectors, and a listed mode's share of the heat is that of all its equivalent wavevectors together. The modes nearest Γ also stand for the longer waves that the mesh misses, so their shares, and those of the lowest frequencies, depend on the mesh.", "The grains' walls are taken to scatter every phonon.", "The heat capacity and the diffusivity too are the vibrations' alone.", "The supercells' electrons are smeared by 0.2 eV, which weakens any anomaly that comes from the Fermi surface.", "Wavevectors q are in the reciprocal axes of the conventional cell.", "The values leave out spin–orbit coupling."], "structure": {"cell": {"a": 5.2, "c": 2.91}, "sites": [["Ta", "1a", 0, 0, 0], ["Ta", "2d", "1/3", "2/3", 0.5], ["N", "3f", 0.3925, 0, 0]], "relaxed_in": "r²SCAN", "starting_structure": "a measured one from the Crystallography Open Database"}, "values": {"conductivity_W_per_m_K": 200, "conductivity_by_axis_W_per_m_K": {"a": 140, "b": 140, "c": 320}, "isotopically_pure_conductivity_W_per_m_K": 200, "conductivity_in_100_nm_grains_W_per_m_K": 49, "lattice_thermal_diffusivity_mm2_per_s": 77, "isochoric_heat_capacity_MJ_per_m3_K": 2.63, "heat_carriers": {"median_free_path_nm": 350, "median_speed_km_per_s": 2.0, "median_lifetime_ps": 140, "percent_of_heat_capacity_that_carries_half_the_heat": 11}, "heat_carriers_along_the_best_direction": {"median_speed_km_per_s": 1.5, "median_lifetime_ps": 140, "percent_of_heat_capacity_that_carries_half_the_heat": 7.8}, "heat_carriers_along_the_worst_direction": {"median_speed_km_per_s": 1.6, "median_lifetime_ps": 140, "percent_of_heat_capacity_that_carries_half_the_heat": 3.3}, "frequency_below_which_heat_is_carried_cm-1": {"50%": 153, "90%": 200}, "percent_of_heat_by_frequency_cm-1": {"0 to 25": 1, "25 to 50": 5, "50 to 75": 5, "75 to 100": 7, "100 to 125": 8, "125 to 150": 21, "150 to 175": 28, "175 to 200": 15, "200 to 225": 6, "over 225": 4}, "percent_of_heat_by_branch": {"1": 12, "2": 17, "3": 19, "4": 12, "5": 11, "6": 11, "7 to 18": 19}, "modes_that_carry_the_most_heat": [{"branch": 3, "at": "q = (1/11, 0, 0)", "equivalent_wavevectors": 6, "frequency_cm-1": 42, "speed_km_per_s": 6.1, "lifetime_ps": 310, "percent_of_heat": 1.7}, {"branch": 3, "at": "q = (1/11, 0, 1/17)", "equivalent_wavevectors": 12, "frequency_cm-1": 62, "speed_km_per_s": 6.3, "lifetime_ps": 74, "percent_of_heat": 0.9}, {"branch": 6, "at": "q = (2/11, 1/11, 3/17)", "equivalent_wavevectors": 24, "frequency_cm-1": 178, "speed_km_per_s": 3.0, "lifetime_ps": 210, "percent_of_heat": 0.8}, {"branch": 2, "at": "q = (1/11, 0, 1/17)", "equivalent_wavevectors": 12, "frequency_cm-1": 37, "speed_km_per_s": 3.9, "lifetime_ps": 200, "percent_of_heat": 0.8}, {"branch": 1, "at": "q = (1/11, 0, 0)", "equivalent_wavevectors": 6, "frequency_cm-1": 23, "speed_km_per_s": 3.4, "lifetime_ps": 390, "percent_of_heat": 0.7}, {"branch": 2, "at": "q = (2/11, 1/11, 2/17)", "equivalent_wavevectors": 24, "frequency_cm-1": 85, "speed_km_per_s": 3.5, "lifetime_ps": 120, "percent_of_heat": 0.7}, {"branch": 3, "at": "q = (0, 0, 1/17)", "equivalent_wavevectors": 2, "frequency_cm-1": 48, "speed_km_per_s": 6.9, "lifetime_ps": 240, "percent_of_heat": 0.7}, {"branch": 3, "at": "q = (1/11, 0, 2/17)", "equivalent_wavevectors": 12, "frequency_cm-1": 98, "speed_km_per_s": 5.7, "lifetime_ps": 72, "percent_of_heat": 0.6}], "heat_capacity_weighted_anharmonic_linewidth_percent_of_frequency": 0.13, "cubic_forces_at_classical_thermal_displacements_percent_of_harmonic": 11, "four_phonon_percent_of_heat_carrying_phonons_scattering": 14, "tunnelling_percent_of_conductivity": 0}, "measured": ["Measured: thermal conductivity 9.54 W/(m K) (ε, hexagonal).", "Measured: thermal conductivity 8.31 W/(m K) (ε, hexagonal)."], "ground_state": {"method": "r²SCAN", "program": "dft", "energy_above_hull_meV_per_atom": 0, "magnetic_order": "none"}, "notes_on_the_results": {"notes": ["The conductivity would be 30% higher without four-phonon scattering, and 22% lower in the relaxation-time approximation. The rise without four-phonon scattering is more than those collisions' share suggests, partly since it rests on modes with little other scattering, which are sampled coarsely.", "Our own correction for the longest sound waves, which phono3py's mesh samples poorly, gives 3% of the conductivity.", "A separate calculation of its harmonic spectrum, by frozen waves, found no imaginary mode at its own wavevectors."]}, "run_times": {"this_property": ["Drawing of randomly displaced supercells: 1 s on 4 vCPUs (Intel Xeon).", "r²SCAN single point, 100 runs: from 8 s (18 atoms, 90 k-points) to 37 s (30 atoms, 150 k-points) on 16 vCPUs, summing to 27 min.", "r²SCAN single point, 28 runs (18 atoms): from 18 s (4×4×4 k-mesh) to 38 s (80 k-points) on 4 vCPUs, summing to 13 min.", "phono3py and FourPhonon, phonon Boltzmann transport with three-phonon scattering and randomly sampled four-phonon processes, after a fit of force constants to given forces (6 atoms, 2,057 three-phonon q-points): 2.9 min on 16 vCPUs (AMD EPYC).", "Together these used 8.9 vCPU-hours."]}}